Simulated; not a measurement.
{"formula": "MgScMoO4", "space_group": "Imma", "property": "effective masses", "method": {"name": "r²SCAN+U without spin–orbit coupling or phonons, as the bare bands' conductivity masses, averaged over each edge's carriers at 300 K", "program": "The DFT code and BoltzTraP2 26.3.1", "known_error": "We have no test on magnets, whose masses depend strongly on the functional and the U."}, "notes": ["A carrier's mass is the harmonic mean over directions.", "The distance to the next band is the least at one k-point, among the states within 0.1 eV of the edge.", "The moments are held in their order, which a real crystal may have lost at 300 K. Another order, even of nearly the same energy, can halve or double a heavy mass.", "These masses can depend strongly on the U, and with the same U two codes differed by a quarter in one of our tests. Real carriers in such a crystal may hop as small polarons, which are left out.", "The remaining notes are on the crystal's structure and ground state.", "The gap in r²SCAN+U may be too narrow, but a U on Mo or W can also open a gap in a crystal that is really a metal.", "r²SCAN+U can choose the wrong magnetic order, or give one to a crystal that really has none."], "caution": "The crystal's structure or ground state is in some doubt; see the notes after the results.", "values": {"electron_mass_mₑ": 2.5, "electron_masses_by_direction_mₑ": {"along c": 1.8, "along a": 2.1, "along b": 5.8}, "electron_density_of_states_mass_mₑ": 2.6, "effective_density_of_conduction_states_at_300_K_per_cm3": 1e+20, "distance_to_the_next_conduction_band_of_its_spin_eV": 0.07, "hole_mass_mₑ": 3.0, "hole_masses_by_direction_mₑ": {"along b": 1.6, "along a": 3.0, "along c": 16}, "hole_density_of_states_mass_mₑ": 5.3, "effective_density_of_valence_states_at_300_K_per_cm3": 3e+20, "distance_to_the_next_valence_band_of_its_spin_eV": 0.0}, "structure": {"cell": {"a": 6.264, "b": 6.068, "c": 8.817}, "sites": [["Mg", "4e", 0, 0.25, 0.625], ["Sc", "4c", 0.25, 0.25, 0.25], ["Mo", "4a", 0, 0, 0], ["O", "8h", 0, 0.0165, 0.2424], ["O", "8i", 0.2418, 0.25, 0.0098]], "relaxed_in": "r²SCAN+U (U = 2.7 eV on Mo)", "starting_structure": "a calculated one from the Alexandria database"}, "ground_state": {"method": "r²SCAN+U", "program": "dft", "energy_above_hull_meV_per_atom": 13, "magnetic_order": "antiferromagnetic"}, "notes_on_the_results": {"notes": ["Two bands of one spin meet at the valence top, to within 5 meV.", "The magnetic cell is twice as large as the crystal's primitive cell. That folds the bands, so the next band can be the same one, brought from another wavevector.", "The remaining notes are on the crystal's structure and ground state.", "A U works against bonds between atoms of Mo or W, and favours moments in their place. In this crystal, atoms of Mo or W have moments, and their polyhedra share edges or faces. Not all such neighbours really bond. But if these do, their moments, their couplings and the gap may be false, and a form with shorter bonds may be more stable. An oxide may also seem much more stable than it is: of 36 with such moments, the U lowered the energy above the hull in 28, and by over 100 meV per atom in 11."]}, "run_times": {"this_property": ["r²SCAN+U single point with band energies, 5 runs (28 atoms, 120 k-points, spin-polarised): from 28 s (bands at 36 k-points) to 80 s (bands at 320 k-points) on 16 vCPUs (AMD EPYC), summing to 4.3 min.", "BoltzTraP2, band interpolation and Boltzmann transport (28 atoms, 24 bands, 460 irreducible k-points): 9 s on 4 vCPUs (AMD EPYC).", "Together these used 70 vCPU-minutes."]}}